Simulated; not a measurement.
{"formula": "Zn2MoO4(TeO3)", "space_group": "P2_1", "property": "the gap in a hybrid made for molecules, with unscreened exchange at long range", "method": {"name": "a long-range corrected hybrid, starting from the crystal as relaxed in r²SCAN", "program": "dft", "settings": {"hybrid": "LC-wPBE"}, "run_in": "LC-ωPBE", "as_run": ["The DFT code calculated the crystal as relaxed in r²SCAN, with no atom moved, in LC-ωPBE, which has no exact exchange at short range and 100% at long range, on PBE."], "in_general": "CAM-B3LYP (Yanai et al., 2004) and LC-ωPBE (Vydrov and Scuseria, 2006) lack a crystal's screening. Spin–orbit coupling and zero-point motion are left out. Allowing for those, in our tests CAM-B3LYP's gaps were 1 to 3 eV too wide in semiconductors and main-group oxides, and LC-ωPBE's 4 to 5, reaching 5 and 7 with partly filled d shells. CAM-B3LYP was within about 1 eV in alkali halides and alkaline-earth fluorides. The DFT code gives the levels and the moments. Our own scripts find the band edges, taking levels between the k-mesh's points from a like hybrid of shorter range."}, "notes": ["The DFT code calculated the crystal as relaxed in r²SCAN, with no atom moved, in LC-ωPBE, which has no exact exchange at short range and 100% at long range, on PBE."], "values": {"band_gap_by_LC-ωPBE_in_eV": 10.14}, "structure": {"cell": {"a": 5.163, "b": 8.43, "c": 7.267, "beta": 99.53}, "sites": [["Zn", "2a", 0.0233, 0, 0.2616], ["Zn", "2a", 0.4476, 0.176, 0.9859], ["Mo", "2a", 0.4227, 0.67, 0.4832], ["Te", "2a", 0.0141, 0.8886, 0.8574], ["O", "2a", 0.1882, 0.346, 0.954], ["O", "2a", 0.2057, 0.6972, 0.8689], ["O", "2a", 0.2212, 0.5204, 0.5522], ["O", "2a", 0.2454, 0.8484, 0.4473], ["O", "2a", 0.2522, 0.9891, 0.0487], ["O", "2a", 0.2872, 0.1935, 0.3453], ["O", "2a", 0.4966, 0.1096, 0.7337]], "relaxed_in": "r²SCAN", "starting_structure": "a measured one from the Crystallography Open Database"}, "notes_on_the_results": {"notes": ["Band gap (LC-ωPBE): 10.14 eV, direct, at Γ. r²SCAN's own gap is 3.82 eV, from a point near k = (0, 0.33, 0) to Γ, and its least direct gap is 3.84 eV. Here k is in the reciprocal axes of the conventional cell."]}, "run_times": {"this_calculation": ["LC-ωPBE single point (22 atoms, 20 k-points): 60 s on 16 vCPUs (AMD EPYC).", "The DFT code, double-range-separated hybrid single point with band energies (22 atoms, 20 k-points, bands at 7 k-points): 3.6 min on 16 vCPUs (AMD EPYC).", "Together these used 74 vCPU-minutes."]}}